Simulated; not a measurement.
{"film": "amorphous SiOₓ with x = 1.75", "guest": "Y", "method": "Plane-wave PAW DFT in our DFT code, at Γ, in fixed periodic cells with one added atom of the guest. Many starts were proposed by a learned potential, and r²SCAN found every structure here, with a cutoff of 330 eV, coarse grids and a held total spin. Energies are single points at those structures, with a free spin and the program's search for lower electronic states, in r²SCAN, r²SCAN+rVV10 and PBEsol at 570 eV, and in HSE06 and DD-PBE0 at 510 eV. (The cutoffs are smooth, and the program's warnings quote their upper ends, 10% higher.) Another method may prefer another site, spin or path than r²SCAN's. DD-PBE0 is PBE0 with 1/ε∞ of exact exchange, here 0.43. A full shell with a wide gap was tested for a magnetic state only in r²SCAN. There is no spin–orbit coupling, and no thermal or zero-point term. A cell's highest filled and lowest empty Kohn–Sham levels are given where they lie at the guest, shifted for its images, which can put them outside the gap.", "cells": "The film is modelled by 5 periodic cells, with no surface, which were chosen from 12 for a low energy and a wide gap. Each was built from chosen groups, with no dangling bond, by Wooten, Winer and Weaire's bond switching on our own rough springs, at a chosen 2.2 g/cm³, so its chemistry is assumed, and a deposited film has more defects. The learned potential PET-MAD-S 1.6 then relaxed each, with or without a brief anneal, and kept whichever of 30 or more local disturbances lowered it, and r²SCAN+rVV10 relaxed it to zero stress. This record uses 2 of them.", "check_against_measurements": "We found no measured energy of solution or charge level to check these against. Ten ions' bonds in silica, two silicate glasses and As₂Se₃ were a mean of 3.7% from those in X-ray absorption, and mostly too long, which missed our mark of 3%. The measured ions have compensating charges nearby, which these lack, and six are in a glass of another composition.", "known_errors": "Cells scatter by a median 0.14 eV, and in 10 trials another seed's first search moved the stablest energy by a mean of 0.15 eV (each about 6% of a typical one), and at worst by 0.65 eV. In cells four times as large, 9 energies at charge +1 moved by a mean of 0.02 eV (about 1%), 16 at +2 by 0.10 eV (2%), and 10 at higher charges by 0.25 eV (5%), and at worst by 0.53 eV. About a tenth of charged sites have a potential that is centred away from the guest, and can be further off. VASP's r²SCAN, at the same structures, differed from 21 energies of solution by a mean of 0.04 eV (1.5%). A search twice as hard found a site over 0.1 eV lower for 16 of 81 charges, and ended that much higher for 3. Real films have rarer and deeper sites, and other defects, than a few small cells do, and their density may differ.", "film_alone": {"atoms_in_a_cell": {"Si": 40, "O": 70}, "density_g_per_cm3": 2.28, "r²SCAN_permittivity_at_Γ_as_a_median_of_three_cells": {"static": 4.16, "optical": 2.35}, "gap_at_Γ_eV": {"r²SCAN": 4.88, "r²SCAN+rVV10": 4.83, "PBEsol": 4.38, "HSE06": 5.78, "DD-PBE0": 8.06}}, "definitions": "An energy of solution is that of moving one atom from its own crystal (hcp Y, relaxed in each semilocal method on a dense mesh), or from the vacuum, to the lowest site found in a cell. Any electrons go to or from the middle of that method's gap. A real contact sets another Fermi level, and each eV higher adds the charge × 1 eV, so a negative energy needn't mean that the metal dissolves. A charge is the whole cell's, and needn't be the guest's oxidation state. Its images are corrected by Kumagai and Oba's scheme. Charges from 0 to +3 were tried. A learned potential relaxed over 100 starts in a cell, in its voids and its bonds, and at each charge r²SCAN relaxed the lowest few and some others. The guest replaces no atom, so a slow reaction with the film could end lower. A charge has values only if r²SCAN leaves no loose electron, hole or spin in the film in at least half of the cells, though the film's own bonds may take up or give a pair of electrons. A level under 0 or over the gap lies in a band. Two of the film's atoms count as bonded up to 0.33 Å over their covalent radii's sum, unless both are Si, Ge, B or P and they share two or more N, O or C neighbours. A bond is listed as broken or made only if their distance also changes by over 0.5 Å, and a metal's contacts with metals, Si or Ge aren't listed.", "stablest_charge_at_mid-gap": {"r²SCAN": "+1", "r²SCAN+rVV10": "+1", "PBEsol": "+1", "HSE06": "+1", "DD-PBE0": "+1"}, "its_mean_energy_of_solution_eV": {"from_its_crystal": {"r²SCAN": -0.52, "r²SCAN+rVV10": -0.7, "PBEsol": -0.47}, "from_the_free_atom": {"r²SCAN": -4.63, "r²SCAN+rVV10": -5.04, "PBEsol": -5.08, "HSE06": -4.38, "DD-PBE0": -4.39}}, "references'_moments_μB": {"the_free_atom": 1.0, "an_atom_of_its_crystal": {"r²SCAN": 0.7, "r²SCAN+rVV10": 0.6, "PBEsol": 0.0}}, "mean_charge_levels_over_the_valence_edge_eV": {"r²SCAN": {"+3/+1": 0.9, "+1/0": 3.44}, "r²SCAN+rVV10": {"+3/+1": 0.9, "+1/0": 3.4}, "PBEsol": {"+3/+1": 0.69, "+1/0": 3.27}, "HSE06": {"+3/+1": 1.48, "+1/0": 4.14}, "DD-PBE0": {"+3/+1": 2.84, "+1/0": 5.48}}, "methods_agree_on": {"the_stablest_charge": true, "the_sign_from_its_crystal": true, "the_sign_from_the_free_atom": true}, "by_charge": {"0": {"mean_from_its_crystal_eV": {"r²SCAN": 0.48, "r²SCAN+rVV10": 0.28, "PBEsol": 0.61}, "mean_from_the_free_atom_eV": {"r²SCAN": -3.63, "r²SCAN+rVV10": -4.05, "PBEsol": -4.0, "HSE06": -3.13, "DD-PBE0": -2.94}, "r²SCAN_lowest_sites": {"cell 1": {"from_its_crystal_eV": 0.41, "film's_bonds_changed": {"broken": {"Si–O": 1}}, "neighbours_Å": "O 2.08, O 2.37, O 2.39, O 2.45, O 2.55, O 2.66, O 2.68", "cell's_moment_μB": 1.0, "guest's_Hirshfeld_moment_μB": 0.35, "highest_filled_level": {"over_the_film's_valence_edge_eV": 3.72, "share_on_the_guest": 0.29}, "atoms_within_3.6_Å_of_the_guest_xyz": "O -1.01 0.60 1.72; O 2.25 0.28 0.67; O 0.81 -1.60 1.59; O 1.65 -1.66 -0.71; O 0.24 2.54 -0.06; O -2.13 -1.59 -0.12; O -2.07 1.58 -0.63; Si 2.45 -1.53 0.85; Si 0.65 -2.85 -1.27; Si -1.27 3.00 -0.52; O 1.74 1.24 -2.65; Si -1.45 -3.13 -0.30; Si -1.09 0.47 3.30"}, "cell 2": {"from_its_crystal_eV": 0.55, "film's_bonds_changed": {"broken": {"Si–O": 2}, "made": {"Si–Si": 1}}, "neighbours_Å": "O 2.10, O 2.10, O 2.43, O 2.70", "cell's_moment_μB": 1.0, "guest's_Hirshfeld_moment_μB": 0.69, "highest_filled_level": {"over_the_film's_valence_edge_eV": 3.56, "share_on_the_guest": 0.61}, "atoms_within_3.6_Å_of_the_guest_xyz": "O -0.27 0.20 2.07; O 0.56 2.02 -0.12; O 1.15 -1.84 -1.09; O 1.31 0.27 -2.34; O -0.23 -3.12 0.52; Si -0.42 3.20 0.27; O -1.80 2.57 0.89; Si 2.10 -1.15 -2.24; Si 0.72 0.36 3.30; Si 0.96 -3.38 -0.55"}}}, "+1": {"mean_from_its_crystal_eV": {"r²SCAN": -0.52, "r²SCAN+rVV10": -0.7, "PBEsol": -0.47}, "mean_from_the_free_atom_eV": {"r²SCAN": -4.63, "r²SCAN+rVV10": -5.04, "PBEsol": -5.08, "HSE06": -4.38, "DD-PBE0": -4.39}, "r²SCAN_lowest_sites": {"cell 1": {"from_its_crystal_eV": -0.77, "charge_correction_in_that_eV": 0.44, "film's_bonds_changed": {"broken": {"Si–O": 1}}, "neighbours_Å": "O 2.01, O 2.35, O 2.38, O 2.42, O 2.46, O 2.56, O 2.57", "cell's_moment_μB": 0, "highest_filled_level": {"over_the_film's_valence_edge_eV": 0.02, "share_on_the_guest": 0.01}, "lowest_empty_level": {"over_the_film's_valence_edge_eV": 3.7, "share_on_the_guest": 0.25}, "atoms_within_3.6_Å_of_the_guest_xyz": "O -0.86 0.60 1.72; O 2.28 0.19 0.50; O 0.85 -1.62 1.51; O 1.48 -1.73 -0.83; O 0.33 2.44 -0.15; O -1.95 -1.62 -0.33; O -1.97 1.49 -0.72; Si 2.43 -1.61 0.68; Si -1.18 2.93 -0.64; Si 0.71 -3.07 -1.39; Si -0.99 0.42 3.30; O 1.82 1.13 -2.79; Si -1.40 -3.24 -0.41"}, "cell 2": {"from_its_crystal_eV": -0.28, "charge_correction_in_that_eV": 0.45, "film's_bonds_changed": {"broken": {"Si–O": 2}, "made": {"Si–Si": 1}}, "neighbours_Å": "O 2.02, O 2.09, O 2.44, O 2.48, O 2.65, O 2.71", "cell's_moment_μB": 0, "lowest_empty_level": {"over_the_film's_valence_edge_eV": 3.83, "share_on_the_guest": 0.36}, "atoms_within_3.6_Å_of_the_guest_xyz": "O -0.16 1.99 -0.34; O -1.22 0.08 1.69; O 0.46 -1.99 -1.34; O 1.24 0.16 2.14; O 0.50 0.11 -2.60; O 2.71 -0.09 0.07; Si -0.26 0.17 2.97; Si 2.53 -0.69 1.60; Si 1.26 -1.35 -2.62; O 1.87 -2.18 1.53; Si -1.28 3.09 -0.01; O -1.06 -3.25 0.20; O -2.63 2.38 0.57"}}}, "+2": {"mean_from_its_crystal_eV": {"r²SCAN": 1.35, "r²SCAN+rVV10": 1.12, "PBEsol": 1.46}, "mean_from_the_free_atom_eV": {"r²SCAN": -2.76, "r²SCAN+rVV10": -3.21, "PBEsol": -3.15, "HSE06": -2.54, "DD-PBE0": -2.8}, "r²SCAN_lowest_sites": {"cell 1": {"from_its_crystal_eV": 1.5, "charge_correction_in_that_eV": 1.61, "film's_bonds_changed": "none", "neighbours_Å": "O 2.28, O 2.36, O 2.36, O 2.37, O 2.61, O 2.74", "cell's_moment_μB": 1.0, "guest's_Hirshfeld_moment_μB": 0.43, "highest_filled_level": {"over_the_film's_valence_edge_eV": 1.23, "share_on_the_guest": 0.38}, "lowest_empty_level": {"over_the_film's_valence_edge_eV": 2.39, "share_on_the_guest": 0.64}, "atoms_within_3.6_Å_of_the_guest_xyz": "O -1.28 1.51 1.13; O -0.29 -1.58 -1.73; O 2.35 -0.19 0.13; O 0.10 -2.30 0.54; O -0.51 0.77 -2.44; O -2.68 0.30 -0.48; Si -2.47 1.88 0.01; Si -0.05 -3.01 -0.99; Si -0.41 -0.73 -3.17; O -1.66 2.66 -1.17; Si -0.40 2.46 2.25; O 1.63 3.01 -0.21; Si 3.05 0.24 1.60; O 2.42 -0.79 -2.38; Si -0.82 2.41 -2.54"}, "cell 2": {"from_its_crystal_eV": 1.2, "charge_correction_in_that_eV": 1.54, "film's_bonds_changed": "none", "neighbours_Å": "O 2.42, O 2.58, O 2.62, O 2.63, O 2.65, O 2.68, O 2.77, O 2.87", "cell's_moment_μB": 1.0, "guest's_Hirshfeld_moment_μB": 0.62, "highest_filled_level": {"over_the_film's_valence_edge_eV": 1.09, "share_on_the_guest": 0.58}, "lowest_empty_level": {"over_the_film's_valence_edge_eV": 2.26, "share_on_the_guest": 0.55}, "atoms_within_3.6_Å_of_the_guest_xyz": "O 1.79 -1.43 -0.75; O 0.13 2.57 0.13; O -0.49 -2.39 -0.94; O 0.39 -1.64 2.02; O 0.01 0.38 -2.63; O 1.98 0.85 1.59; O -1.95 1.58 1.19; O -2.46 -0.86 -1.20; Si -0.82 2.77 1.44; Si 1.08 -2.91 -0.92; Si -1.66 -2.03 -2.07; Si 1.62 2.92 -0.59; Si 3.09 1.52 0.53; Si 1.26 1.26 3.03; Si 0.05 2.01 -2.93; Si 0.20 -0.78 3.47"}}}, "+3": {"mean_from_its_crystal_eV": {"r²SCAN": 2.56, "r²SCAN+rVV10": 2.32, "PBEsol": 2.52}, "mean_from_the_free_atom_eV": {"r²SCAN": -1.56, "r²SCAN+rVV10": -2.01, "PBEsol": -2.1, "HSE06": -1.56, "DD-PBE0": -2.02}, "r²SCAN_lowest_sites": {"cell 1": {"from_its_crystal_eV": 2.66, "charge_correction_in_that_eV": 3.47, "film's_bonds_changed": "none", "neighbours_Å": "O 2.23, O 2.31, O 2.31, O 2.33, O 2.41, O 2.71, O 3.09", "cell's_moment_μB": 0, "lowest_empty_level": {"over_the_film's_valence_edge_eV": 1.12, "share_on_the_guest": 0.68}, "atoms_within_3.6_Å_of_the_guest_xyz": "O -0.45 -1.55 -1.54; O 2.27 -0.07 0.42; O -1.09 1.54 1.34; O 0.05 -2.21 0.72; O -0.59 0.80 -2.19; O -2.68 0.34 -0.15; O 2.22 -0.72 -2.02; Si -0.16 -2.99 -0.79; Si -2.42 1.92 0.33; Si -0.51 -0.69 -3.00; O -1.68 2.69 -0.90; Si 3.34 -0.22 -0.93; Si -0.87 2.46 -2.29; O 1.61 3.13 0.06; Si 3.04 0.34 1.88"}, "cell 2": {"from_its_crystal_eV": 2.45, "charge_correction_in_that_eV": 3.41, "film's_bonds_changed": "none", "neighbours_Å": "O 2.29, O 2.29, O 2.35, O 2.36, O 2.38, O 2.51, O 2.54, O 2.77", "cell's_moment_μB": 0, "lowest_empty_level": {"over_the_film's_valence_edge_eV": 1.46, "share_on_the_guest": 0.53}, "atoms_within_3.6_Å_of_the_guest_xyz": "O -0.97 2.02 -0.44; O -0.81 -1.62 1.41; O 2.05 -1.04 0.49; O 1.13 -1.04 -1.79; O -1.90 -1.24 -0.72; O 1.07 2.04 1.00; O 0.12 0.34 2.51; O -0.97 0.00 -2.60; Si 1.52 1.27 2.42; Si 2.28 -1.92 -0.93; Si -2.15 -2.19 0.61; Si 0.13 3.15 0.19; Si -2.45 -0.43 -2.05; Si -0.49 -1.14 2.99; Si 0.35 -0.74 -3.23; Si 3.06 -0.17 1.54; O -3.07 0.96 -1.57"}}}}, "run_times": ["the guest's starting places, by geometry alone, 2 runs: 10 to 15 s each on 4 vCPUs (AMD EPYC 9755).", "relaxations with a learned potential, and not DFT, 16 runs (111 atoms): 4 to 24 s each on one shared H100.", "relaxations at each charge, in r²SCAN at the searches' cutoff, in our DFT code, 2 runs (111 atoms): 101 to 105 s each on one H100.", "single points in r²SCAN, then r²SCAN+rVV10, then PBEsol, with the search for lower states, in our DFT code, 10 runs (110 to 111 atoms): 52 to 280 s each on 8 vCPUs (AMD EPYC, AMD EPYC 9755).", "single points in HSE06, then DD-PBE0, with the search for lower states, in our DFT code, 2 runs (110 atoms): 16 to 18 s each on one H200.", "single points in HSE06, then DD-PBE0, with the search for lower states, in our DFT code, 8 runs (111 atoms): 14 to 29 s each on one H100.", "relaxations of the film with the guest taken out, in r²SCAN at the searches' cutoff, in our DFT code, 2 runs (110 atoms): 342 to 423 s each on 4 vCPUs (AMD EPYC 9755).", "relaxations at each charge, in r²SCAN at the searches' cutoff, in our DFT code (111 atoms): 1,100 s on 4 vCPUs (AMD EPYC 9755).", "the free atom in r²SCAN, in our DFT code (1 atoms): 145 s on 8 vCPUs (AMD EPYC).", "the free atom in r²SCAN+rVV10, in our DFT code (1 atoms): 207 s on 8 vCPUs (AMD EPYC).", "the free atom in PBEsol, in our DFT code (1 atoms): 84 s on 8 vCPUs (AMD EPYC).", "the free atom in HSE06, in our DFT code (1 atoms): 171 s on 8 vCPUs (AMD EPYC).", "the free atom in DD-PBE0, in our DFT code (1 atoms): 436 s on 8 vCPUs (AMD EPYC 9755).", "the guest's own crystal, relaxed in r²SCAN, in our DFT code (2 atoms): 64 s on 8 vCPUs (AMD EPYC).", "the guest's own crystal, relaxed in r²SCAN+rVV10, in our DFT code (2 atoms): 63 s on 8 vCPUs (AMD EPYC).", "the guest's own crystal, relaxed in PBEsol, in our DFT code (2 atoms): 26 s on 8 vCPUs (AMD EPYC)."]}